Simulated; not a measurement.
{"formula": "Mn2PuS4", "space_group": "Cmcm", "property": "band gap", "method": {"name": "HSE06, without phonons or spin–orbit coupling", "program": "dft"}, "notes": ["HSE06 exaggerates a metal's splitting of the spins, and can make a half-metal of one that really has no such gap, or no moments.", "The calculation keeps the crystal's symmetry, so it could miss a gap that needs orbitals or charges to order, or atoms to pair.", "The remaining notes are on the crystal's structure and ground state.", "A partly filled 5f shell has several states in r²SCAN, and a calculation can end in one that is up to 0.1 eV per atom above the lowest, with another gap and another ranking of the magnetic orders.", "r²SCAN puts the filled 5f levels of plutonium too high and the empty ones too low, which can close a gap, and then makes its magnetic order unreliable.", "Without a U, r²SCAN can turn an insulating sulfide or selenide with moments into a metal, as r²SCAN did GaV₄S₈ in our tests, though most such metals had no gap in HSE06 either.", "r²SCAN can give a metal moments that are too large, or that the real one lacks, and can choose the wrong order."], "caution": "Some of these results are doubtful; see the notes after them.", "values": {"band_gap_eV": 0.0, "gap_of_one_spin_eV": 2.02}, "structure": {"cell": {"a": 3.72, "b": 12.011, "c": 12.176}, "sites": [["Mn", "8f", 0, 0.368, 0.0651], ["Pu", "4c", 0, 0.1145, 0.25], ["S", "4a", 0, 0, 0], ["S", "4c", 0, 0.4451, 0.25], ["S", "8f", 0, 0.2744, 0.613]], "relaxed_in": "r²SCAN", "starting_structure": "a calculated one from the Alexandria database"}, "ground_state": {"method": "r²SCAN", "program": "dft", "energy_above_hull_meV_per_atom": 38, "band_gap_eV": 0.0, "band_gap_with_spin_orbit_eV": 0.0, "magnetic_order": "ferromagnetic"}, "notes_on_the_results": {"notes": ["It is a half-metal in HSE06: the minority spin has a gap of 2.02 eV, with the Fermi level about 0.8 eV above the gap's lower edge.", "HSE06's state is the lower of two that were found with the d or f orbitals filled differently, by 6 meV per atom.", "In r²SCAN it is a half-metal too.", "The remaining notes are on the crystal's structure and ground state.", "The ground state's moments on plutonium are the spins alone, without the orbital moments that spin–orbit coupling brings. The real moments on plutonium, and their order, may be quite different, or they may vanish."], "on_the_method": {"known_error": "In our tests HSE06 and r²SCAN disagreed on which magnets are half-metals, as on Co₂MnSi and Co₂FeSi, and we have no test of one spin's gap against measurement."}}, "run_times": {"this_property": ["HSE06 single point with band energies (14 atoms, 96 k-points, bands at 7 k-points, spin-polarised): 17 min on 16 vCPUs (Intel Xeon).", "HSE06 single point with band energies (14 atoms, 96 k-points, bands at 7 k-points, spin-polarised): 18 min on 32 vCPUs (Intel Xeon).", "PBEsol+U single point, 4 runs (14 atoms, 12 k-points, spin-polarised): 22 to 88 s each on 4 vCPUs (Intel Xeon), summing to 2.7 min.", "PBEsol+U search for the lowest filling of the orbitals (14 atoms, 12 k-points, spin-polarised, light settings): 5.3 min on 4 vCPUs (Intel Xeon).", "Together these used 15 vCPU-hours."]}}